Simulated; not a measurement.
{"formula": "Ag3InGa2Se6", "space_group": "I-4", "property": "Seebeck coefficient against doping and temperature", "of": {"carriers": "electrons"}, "method": {"name": "Boltzmann equation at a constant relaxation time, on r²SCAN's bands with spin–orbit coupling and without rVV10", "program": "The DFT code and BoltzTraP2 26.3.1", "known_error": "In our tests on 18 doped crystals with gaps under 1 eV in r²SCAN, it missed 76 measured coefficients by 24 μV/K in the median, and nine in ten by under 100. Our checks add no k-points between the lines that a note describes, so a value can occasionally be off by several times what they show, above all where many bands cross near an edge, as in a supercell."}, "notes": ["Each mass is that of one parabolic band with as many electrons and the same conductivity or Seebeck coefficient. Those are of the electrons alone, and count the undoped crystal's own among them.", "The values without an axis are for grains of all orientations side by side.", "While one sign of carrier conducts, the coefficient depends on how the relaxation time changes with energy, and not on its length. The second set of values has scattering in proportion to the density of states, which in doped crystals missed measurements by more, nearly always falling short, and sometimes had the wrong sign.", "The highest power factor is sought among the dopings of 10¹⁷ to 10²¹ per cm³ that give the coefficient the carriers' own sign, and leave the Fermi level within 0.5 eV of the gap.", "Doping only moves the Fermi level in the static crystal's bands, which is crude at 10²¹ per cm³. Phonon drag and polarons are left out, and whether the crystal can be so doped or so heated isn't calculated.", "The remaining notes are on the crystal's structure and ground state.", "r²SCAN+rVV10 puts Cu's and Ag's filled d levels too high, so such a compound's gap is typically 0.6 to 1.1 eV too narrow, and can close."], "caution": "Some of these results are doubtful; see the notes after them.", "structure": {"cell": {"a": 6.027, "c": 33.686}, "sites": [["Ag", "2a", 0, 0, 0], ["Ag", "2c", 0, 0.5, 0.25], ["Ag", "4e", 0, 0, 0.3364], ["Ag", "4f", 0, 0.5, 0.5798], ["In", "4e", 0, 0, 0.166], ["Ga", "2b", 0, 0, 0.5], ["Ga", "2d", 0, 0.5, 0.75], ["Ga", "4f", 0, 0.5, 0.0804], ["Se", "8g", 0.2189, 0.2512, 0.46], ["Se", "8g", 0.229, 0.2606, 0.1204], ["Se", "8g", 0.2341, 0.2666, 0.7904]], "relaxed_in": "r²SCAN+rVV10", "starting_structure": "a calculated one from the Materials Project"}, "values": {"net_doping_per_cm3": [1e+18, 1e+19, 1e+20, 1e+21], "seebeck_coefficient_microvolt_per_K": {"300 K": [-198, -66, null, null], "600 K": [-289, -124, null, null], "900 K": [-326, -170, -60, null]}, "seebeck_coefficient_with_scattering_by_density_of_states_microvolt_per_K": {"300 K": [-147, -29, null, null], "600 K": [-227, -67, null, null], "900 K": [-269, -103, -4, null]}, "seebeck_coefficient_by_axis_microvolt_per_K": {"a": {"300 K": [-198, -66, null, null], "600 K": [-290, -124, null, null], "900 K": [-326, -172, -63, null]}, "c": {"300 K": [-197, -65, null, null], "600 K": [-287, -122, null, null], "900 K": [-325, -168, -55, null]}}, "conductivity_over_relaxation_time_1e18_per_ohm_m_s": {"300 K": [0.27, 2.2, null, null], "600 K": [0.24, 2.1, null, null], "900 K": [0.24, 1.9, 12, null]}, "conductivity_over_relaxation_time_by_axis_1e18_per_ohm_m_s": {"a": {"300 K": [0.26, 2.1, null, null], "600 K": [0.23, 2.0, null, null], "900 K": [0.23, 1.9, 12, null]}, "c": {"300 K": [0.29, 2.4, null, null], "600 K": [0.26, 2.2, null, null], "900 K": [0.26, 2.0, 12, null]}}, "undoped_seebeck_coefficient_microvolt_per_K": {"600 K": -461, "900 K": -325}, "undoped_seebeck_coefficient_with_scattering_by_density_of_states_microvolt_per_K": {"600 K": -559, "900 K": -356}, "undoped_seebeck_coefficient_by_axis_microvolt_per_K": {"a": {"600 K": -463, "900 K": -322}, "c": {"600 K": -456, "900 K": -332}}, "undoped_conductivity_over_relaxation_time_1e18_per_ohm_m_s": {"600 K": 0.0051, "900 K": 0.091}, "undoped_conductivity_over_relaxation_time_by_axis_1e18_per_ohm_m_s": {"a": {"600 K": 0.0049, "900 K": 0.088}, "c": {"600 K": 0.0055, "900 K": 0.097}}, "undoped_carriers_of_each_sign_per_cm3": {"600 K": 1.9e+16, "900 K": 3.9e+17}, "fermi_level_above_the_conduction_band_bottom_eV": {"300 K": [0.02, 0.15, null, null], "600 K": [-0.04, 0.14, null, null], "900 K": [-0.11, 0.1, 0.49, null]}, "conductivity_mass_in_electron_masses": {"300 K": [0.1, 0.13, null, null], "600 K": [0.12, 0.14, null, null], "900 K": [0.13, 0.15, 0.23, null]}, "seebeck_mass_in_electron_masses": {"300 K": [0.094, 0.1, null, null], "600 K": [0.1, 0.11, null, null], "900 K": [0.11, 0.11, 0.15, null]}, "highest_power_factor_over_relaxation_time_1e10_W_per_m_K2_s": {"300 K": 1.2, "600 K": 3.2, "900 K": 5.8}, "doping_at_that_power_factor_per_cm3": {"300 K": 3e+18, "600 K": 8e+18, "900 K": 2e+19}, "seebeck_coefficient_at_that_power_factor_microvolt_per_K": {"300 K": -134, "600 K": -135, "900 K": -132}, "gap_of_these_bands_eV": 0.68}, "ground_state": {"method": "r²SCAN+rVV10", "program": "dft", "energy_above_hull_meV_per_atom": 1, "magnetic_order": "none"}, "notes_on_the_results": {"notes": ["The undoped crystal's own electrons and holes change the coefficient by 10 μV/K or more up to 10¹⁸ per cm³ at 900 K, and the second set's often at heavier doping and lower temperature too. Those values hang on the gap, and on giving electrons and holes the same relaxation time. r²SCAN usually makes a gap too narrow. HSE06 gives these bands a gap of 1.21 eV.", "The bands have a gap of 0.68 eV, against a gap of 0.72 eV without spin–orbit coupling.", "The sums count the calculated bands' states within 1.2 eV of the band edges, with BoltzTraP2's limit on the Fermi function's argument (fd._FD_XMAX) set to 60. For the second set, our script finds the mean squared velocity at each energy in bins of 0.005 meV, on up to eight randomly shifted k-meshes.", "BoltzTraP2 interpolated the bands from 375 k-points that symmetry leaves distinct, and misses further points near the edges by about 3 meV. The crystal's lattice planes lie up to 16.8 Å apart, so each k-point near a band edge was put on a line of 16 across the zone, at right angles to those planes. As a check, the sums were repeated with lines of half as many, and with a Fourier series that is smoother from one line to the next, each time with other random shifts. That changes the given tables of Seebeck coefficients and conductivities by 2% or less, with a coefficient's size taken as at least 86 μV/K and at most 500.", "The undoped values hang on the gap, and the coefficient above all on the assumption that electrons and holes have the same relaxation time. At 600 K they hold only for a perfect crystal, since a real one's defects can outnumber so few carriers. At 300 K so few carriers cross the gap that they aren't given.", "A null Seebeck coefficient at one doping is where the Fermi level would lie over 0.5 eV beyond the gap, which wasn't calculated."]}, "run_times": {"this_property": ["r²SCAN single point, 2 runs (24 atoms): 25 s (25 k-points) and 48 s (72 k-points) on 4 vCPUs (Intel Xeon 6975P-C).", "r²SCAN single point with band energies (24 atoms, 49 k-points, bands at 44 k-points): 1.7 min on 4 vCPUs (Intel Xeon 6975P-C).", "r²SCAN single point with band energies (24 atoms, 49 k-points, bands at 3 k-points): 24 s on 16 vCPUs (AMD EPYC).", "r²SCAN+SOC single point with band energies, 4 runs (24 atoms, 49 k-points): from 88 s (bands at 15 k-points) to 5.1 min (bands at 54 k-points) on 16 vCPUs (Intel Xeon), summing to 12 min.", "r²SCAN+SOC single point with band energies, 3 runs (24 atoms, 49 k-points): from 5.7 min (bands at 92 k-points) to 9.9 min (bands at 91 k-points) on 16 vCPUs (Intel Xeon), summing to 22 min.", "BoltzTraP2, band interpolation and Boltzmann transport, 3 runs (24 atoms, 28 bands): from 21 s (375 irreducible k-points) to 34 s (225 irreducible k-points) on 4 vCPUs (AMD EPYC), summing to 88 s.", "Together these used 9.4 vCPU-hours."]}}